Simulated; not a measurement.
{"material": "amorphous Ta₅₀Ti₂₆Hf₂₄ oxide", "family": "amorphous high-κ oxides", "design": {"base": "Ta", "second": "Ti", "second_percent": 26, "third": "Hf", "third_percent": 24, "fourth": null, "fourth_percent": 0, "nitrogen": 0}, "nominal_atomic_percent": {"Hf": 7.38, "O": 69.23, "Ta": 15.38, "Ti": 8.0}, "method": "One cell of this glass, which learned potentials quenched from the melt and DFT then relaxed. One cell's values scatter about the glass's. Springs kept the hot anions from pairing. So fast a quench leaves more disorder than a real glass has, and the composition may really crystallise or unmix. VASP then calculated the cells in r²SCAN+rVV10 at one k-point, without spin. A cell counts as relaxed if no force is over 0.15 eV/Å. A learned potential proposes how the ions follow a strain or a field, and directions in which it slides are pinned. That can leave one cell's modulus a fifth too high. The moduli are Voigt's averages, an upper bound. Neighbours are counted within 1.32 times the cation's usual distance to its three nearest anions, and their means are over the cations. The mean bond length averages each kind of bond's median. The formation energy is from the elements' crystals and molecules, whose runs had their own cutoff and k-meshes, with no correction. The electrons' responses are plain r²SCAN's. The spectrum is of independent electrons on a finer mesh, with the empty bands raised by HSE06's shift. Tauc's line is fitted where α is 30,000 to 200,000 per cm, and no gap is given where it ends well below the cells' lowest transitions. The index is at 633 nm, from ε∞ in a finite field, with that spectrum's dispersion.", "check_against_measurements": {"summary": "Against measurements on dense films and bulk glasses of oxides and oxynitrides, this method's mean error, and its root-mean-square error in a change, were: density 1% low and 5% (45 cases); Young's modulus 18% low and 21% (29 cases); index 1% high and 3% (34 cases); dielectric constant κ 3% low and 37% (76 cases); Tauc gap 13% low and 23% (31 cases, and 1 with no value). Over amorphous materials of all sorts, they were 1% high and 2% for 50 bond lengths, and 1% high and 13% for 53 coordination numbers. No formation energy or thermal conductivity was compared.", "properties": {"density": {"bar": "met", "least_change_taken_as_resolved": "12%"}, "Young's modulus": {"bar": "missed, with an error in a change of 21% (23% among films), against a bar of 11% and 64% for predicting no change", "least_change_taken_as_resolved": "26%"}, "refractive index": {"bar": "missed, with an error in a change of 4.1% among films, against a bar of 3.5% and 19% for predicting no change", "least_change_taken_as_resolved": "7%"}, "dielectric constant κ": {"bar": "missed, with an error in a change of 37% (45% among films), against a bar of 15% and 90% for predicting no change", "least_change_taken_as_resolved": "57%"}, "Tauc gap": {"bar": "missed, with an error in a change of 23%, against a bar of 9% and 39% for predicting no change", "least_change_taken_as_resolved": "26%"}, "mean bond length": {"bar": "missed, with an error in a change of 2.7% among films, against a bar of 2% and 22% for predicting no change", "least_change_taken_as_resolved": "4%"}, "mean coordination number": {"bar": "missed, with an error in a change of 13% (15% among films), against a bar of 10% and 69% for predicting no change", "least_change_taken_as_resolved": "17%"}}}, "atoms_in_the_cell": {"Hf": 8, "O": 72, "Ta": 16, "Ti": 8}, "density_g_per_cm3": 7.323, "youngs_modulus_gpa": 122.854, "mean_coordination": 5.938, "mean_bond_length_angstrom": 1.998, "formation_energy_ev_per_atom": -3.251, "static_dielectric_constant": 20.272, "refractive_index": 2.172, "tauc_gap_ev": 4.284, "bulk_modulus_gpa": 102.513, "shear_modulus_gpa": 47.242, "electronic_dielectric_constant": 4.519, "hse06_gap_between_levels_at_gamma_ev": 4.286, "failures": [], "structure_from_the_learned_potential": {"cubic_cell_side_angstrom": 11.083, "positions_angstrom": {"Hf": [[5.081, 0.297, 5.098], [5.78, 9.938, 1.776], [1.276, 0.635, 8.736], [11.031, 10.512, 0.895], [7.022, 1.632, 7.749], [9.461, 5.428, 0.608], [6.611, 5.248, 2.943], [5.81, 9.63, 7.801]], "O": [[0.722, 1.384, 4.899], [4.622, 8.867, 9.217], [9.142, 1.63, 3.894], [7.067, 6.8, 10.059], [6.628, 8.943, 0.174], [8.2, 0.087, 7.259], [5.441, 2.842, 8.575], [3.678, 2.892, 10.937], [3.202, 0.432, 9.52], [2.471, 8.779, 3.064], [4.06, 8.536, 0.717], [1.675, 9.602, 8.84], [4.258, 5.784, 10.754], [9.733, 10.394, 2.572], [0.967, 6.732, 4.204], [10.694, 5.327, 2.074], [10.972, 10.948, 7.384], [10.062, 9.214, 9.348], [9.937, 4.853, 8.126], [6.907, 0.522, 1.997], [4.688, 0.121, 0.58], [9.184, 1.917, 0.813], [0.191, 8.47, 1.453], [2.648, 4.033, 8.613], [5.968, 6.662, 1.626], [8.502, 3.022, 6.621], [6.917, 6.822, 4.275], [0.014, 10.077, 4.718], [0.445, 2.487, 9.032], [7.389, 5.703, 6.9], [7.909, 4.455, 1.435], [2.637, 4.287, 4.422], [0.854, 3.9, 6.91], [9.032, 8.902, 5.942], [0.264, 3.825, 4.379], [5.398, 0.409, 7.115], [6.25, 2.432, 0.143], [1.959, 10.067, 0.504], [4.438, 9.493, 6.243], [7.368, 8.999, 2.847], [4.436, 1.848, 3.897], [1.955, 7.812, 10.411], [5.654, 4.665, 4.764], [8.483, 2.037, 9.173], [8.447, 4.545, 4.539], [10.086, 6.378, 5.839], [4.797, 9.802, 3.552], [1.09, 6.256, 8.36], [2.34, 6.267, 1.78], [1.524, 4.824, 10.64], [6.841, 3.022, 3.159], [0.577, 0.811, 2.185], [1.959, 1.299, 6.966], [4.707, 4.429, 2.315], [10.945, 8.294, 7.264], [1.772, 8.777, 5.734], [4.253, 7.12, 4.932], [6.461, 8.105, 6.402], [8.625, 7.222, 1.07], [10.065, 6.947, 10.116], [9.08, 9.632, 0.439], [3.65, 3.075, 6.17], [2.001, 3.792, 2.027], [10.924, 0.513, 10.283], [6.166, 0.413, 9.334], [2.953, 10.936, 4.937], [6.849, 10.306, 5.022], [4.758, 5.674, 7.252], [6.496, 1.893, 5.637], [7.744, 9.039, 8.627], [10.205, 4.044, 10.427], [9.621, 7.969, 3.787]], "Ta": [[7.459, 2.218, 1.484], [1.081, 5.033, 3.215], [8.423, 8.297, 10.336], [1.641, 2.961, 5.614], [0.609, 4.436, 8.927], [2.058, 8.103, 1.399], [10.98, 7.954, 5.223], [4.191, 3.979, 7.707], [3.461, 8.776, 4.751], [8.999, 5.011, 6.513], [0.505, 7.853, 9.084], [9.43, 9.802, 7.571], [3.047, 4.496, 0.598], [5.481, 7.207, 11.043], [4.836, 1.364, 10.324], [7.962, 2.729, 4.767]], "Ti": [[9.047, 8.66, 2.228], [10.639, 0.523, 3.6], [9.887, 2.177, 10.165], [3.089, 9.58, 10.137], [1.399, 10.862, 5.787], [4.339, 3.612, 3.945], [7.503, 8.684, 4.822], [5.834, 6.424, 5.84]]}}, "structure_relaxed_by_dft": {"cubic_cell_side_angstrom": 10.992, "positions_angstrom": {"Hf": [[5.02, 0.301, 5.064], [5.694, 9.745, 1.756], [1.318, 0.652, 8.66], [10.92, 10.46, 0.882], [7.003, 1.622, 7.653], [9.356, 5.379, 0.578], [6.521, 5.255, 2.851], [5.758, 9.53, 7.769]], "O": [[0.618, 1.408, 4.889], [4.646, 8.674, 9.236], [8.942, 1.725, 3.569], [7.035, 6.701, 9.914], [6.602, 8.852, 0.129], [8.205, 0.125, 7.143], [5.415, 2.778, 8.548], [3.68, 2.816, 10.861], [3.257, 0.439, 9.375], [2.398, 8.744, 3.069], [4.025, 8.467, 0.782], [1.72, 9.543, 8.817], [4.234, 5.686, 10.613], [9.632, 10.327, 2.56], [0.977, 6.695, 4.176], [10.568, 5.338, 2.057], [10.951, 10.847, 7.324], [10.022, 9.159, 9.311], [9.83, 4.858, 8.142], [6.755, 0.459, 2.038], [4.628, 10.97, 0.462], [9.136, 1.751, 0.793], [0.162, 8.415, 1.431], [2.63, 3.939, 8.575], [5.889, 6.644, 1.542], [8.541, 2.95, 6.497], [6.83, 6.794, 4.22], [10.955, 10.02, 4.672], [0.436, 2.476, 8.922], [7.32, 5.601, 6.837], [7.843, 4.378, 1.432], [2.599, 4.264, 4.374], [0.828, 3.942, 6.862], [8.957, 8.804, 5.897], [0.199, 3.821, 4.364], [5.38, 0.401, 7.061], [6.259, 2.335, 0.196], [1.946, 10.019, 0.535], [4.368, 9.411, 6.25], [7.299, 8.904, 2.804], [4.326, 1.812, 3.844], [2.002, 7.741, 10.381], [5.575, 4.666, 4.698], [8.41, 2.094, 9.082], [8.332, 4.561, 4.467], [10.026, 6.307, 5.806], [4.754, 9.676, 3.563], [1.152, 6.227, 8.293], [2.329, 6.186, 1.82], [1.537, 4.814, 10.574], [6.646, 3.024, 3.129], [0.581, 0.838, 2.188], [1.966, 1.338, 6.883], [4.592, 4.417, 2.234], [10.849, 8.226, 7.23], [1.722, 8.745, 5.73], [4.18, 7.032, 4.92], [6.407, 8.042, 6.366], [8.529, 7.164, 1.046], [10.025, 6.887, 10.05], [8.992, 9.588, 0.439], [3.636, 3.085, 6.119], [1.922, 3.699, 1.997], [10.877, 0.51, 10.168], [6.208, 0.344, 9.236], [2.915, 10.858, 4.898], [6.808, 10.26, 4.971], [4.715, 5.656, 7.243], [6.392, 1.961, 5.603], [7.715, 8.964, 8.519], [10.162, 3.975, 10.4], [9.539, 7.891, 3.753]], "Ta": [[7.452, 2.11, 1.573], [1.048, 4.998, 3.178], [8.378, 8.227, 10.243], [1.606, 2.963, 5.584], [0.626, 4.427, 8.893], [2.033, 8.012, 1.413], [10.889, 7.904, 5.196], [4.176, 3.944, 7.679], [3.41, 8.697, 4.735], [8.961, 4.942, 6.489], [0.57, 7.817, 9.041], [9.374, 9.713, 7.517], [3.064, 4.411, 0.644], [5.416, 7.149, 10.802], [4.884, 1.345, 10.21], [7.858, 2.762, 4.675]], "Ti": [[8.99, 8.578, 2.198], [10.496, 0.586, 3.549], [9.817, 2.15, 10.078], [3.142, 9.582, 10.171], [1.343, 10.791, 5.732], [4.29, 3.574, 3.89], [7.43, 8.619, 4.768], [5.771, 6.361, 5.805]]}}, "run_times": ["melt and quench on the learned potential PET-MAD-S 1.6 (with VASP's single points, to correct its pressure), 6 runs (101 to 104 atoms): 5,387 to 11,452 s each on 4 vCPUs (AMD EPYC, Intel Xeon).", "r²SCAN+rVV10 relaxation in VASP, 6 runs (101 to 104 atoms): 2,094 to 12,176 s each on 16 vCPUs (AMD EPYC, Intel Xeon).", "r²SCAN response to a field in VASP, 4 runs (101 to 104 atoms): 1,312 to 2,455 s each on 16 vCPUs (AMD EPYC, Intel Xeon).", "r²SCAN+rVV10 force constants in VASP, 4 runs (101 to 104 atoms): 711 to 1,187 s each on 16 vCPUs (AMD EPYC, Intel Xeon).", "r²SCAN+rVV10 elastic constants in VASP, with no result: 1,483 s on 16 vCPUs (AMD EPYC).", "HSE06 levels in VASP, 4 runs (101 to 104 atoms): 214 to 372 s each on 16 vCPUs (AMD EPYC, Intel Xeon).", "r²SCAN optical spectrum in VASP, 4 runs (101 to 104 atoms): 605 to 977 s each on 16 vCPUs (AMD EPYC, Intel Xeon).", "r²SCAN response to a field in VASP (again, by damped steps, as the Born charges had missed their sum rule) (104 atoms): 4,274 s on 16 vCPUs (AMD EPYC).", "r²SCAN+rVV10 elastic constants in VASP, 4 runs (104 atoms): 941 to 1,856 s each on 16 vCPUs (AMD EPYC, Intel Xeon)."]}